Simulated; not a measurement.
{"formula": "Ti3Ni2Ir", "space_group": "Cmmm", "property": "orbital make-up of the electronic states", "method": {"name": "r²SCAN, with Löwdin's projections of the states", "program": "our DFT code", "known_error": "In our tests on 61 crystals, our DFT code and VASP agreed within 0.05 eV on a centre and 1 point on a share nine times in ten, but another choice of orbitals often changes a share by 10 to 60% of itself, and typically moves a centre by 0.1 eV, or by 0.3 for an early metal's d and 0.7 for a metal's p."}, "notes": ["Our DFT code projects the states on free atoms' orbitals, made orthogonal by Löwdin's method, and our own script averages over energy, so counts and shares are approximate.", "A shell's centre is the mean energy of the middle 80% of its filled states, over all its element's atoms, and its marks are the means around their 10% and 90% points. Its count includes its share of the bonds, so a formally empty shell has one too.", "Energies are from the Fermi level, and states are counted down to −12 eV, or −17 for Ti 3d. A shell may have gaps between its marks, so its centre is a mean and needn't be a level. Weight in a distant band can pull a mark far out, and the centre too.", "Densities of states are of both spins, and are converged to about 5%, except beside narrow peaks and in dips. Those at the Fermi level are averaged over about 0.1 eV, so beside a steep edge they take in its tail.", "The rest of the states lies in shells that aren't named, such as most elements' outer s, or in no orbital, as between the atoms. Most metals' empty p shells aren't projected on, so their neighbours' counts and shares take in part of that weight.", "These states are calculated without spin–orbit coupling, which would split Ir 5d."], "caution": "The crystal's structure or ground state is in some doubt; see the notes after the results.", "structure": {"cell": {"a": 4.312, "b": 13.231, "c": 2.923}, "sites": [["Ti", "2a", 0, 0, 0], ["Ti", "4i", 0, 0.3245, 0], ["Ni", "4j", 0, 0.1491, 0.5], ["Ir", "2c", 0.5, 0, 0.5]], "relaxed_in": "r²SCAN", "starting_structure": "a calculated one from the Alexandria database"}, "values": {"filled_shells": {"Ti 3d": {"electrons_per_atom": 2.9, "centre_eV": -2.44, "lower_mark_eV": -4.9, "upper_mark_eV": -0.3}, "Ni 3d": {"electrons_per_atom": 8.8, "centre_eV": -2.43, "lower_mark_eV": -3.6, "upper_mark_eV": -1.1}, "Ir 5d": {"electrons_per_atom": 7.9, "centre_eV": -3.9, "lower_mark_eV": -5.3, "upper_mark_eV": -2.0}}, "states_at_the_fermi_level_per_eV_per_atom": 0.66, "mean_states_per_eV_per_atom_in_ranges_from_the_fermi_level": {"−1.5 to 0 eV": 0.68, "−0.3 to 0 eV": 0.8, "0 to 0.3 eV": 0.84, "0 to 1.5 eV": 1.27}, "shares_at_the_fermi_level_percent": {"Ti 3d": 61, "Ni 3d": 22, "Ir 5d": 3, "the rest": 14}, "states_at_the_fermi_level_per_eV_per_atom_of_its_element": {"Ti 3d": 0.8, "Ni 3d": 0.43, "Ir 5d": 0.12}}, "ground_state": {"method": "r²SCAN", "program": "our DFT code", "energy_above_hull_meV_per_atom": 36, "magnetic_order": "antiferromagnetic", "kind_of_order_is_decided_in_this_method": false}, "notes_on_the_results": {"notes": ["Within 1.5 eV of the Fermi level the density of states, per eV and atom and averaged over about 0.1 eV, is highest (1.66) at +1.20 eV. Within 1.5 eV of the Fermi level it is lowest (0.37) at −1.20 eV.", "The remaining notes are on the crystal's structure and ground state.", "The magnetic order is undecided, since the lowest states are too close to rank with confidence. Only some starts reach its moments, and DFT often gives such a metal moments that the real one lacks, so this one's may not be real."]}, "run_times": {"this_property": ["Our DFT code, r²SCAN single point with density of states (12 atoms, 360 k-points, 1,760-point k-mesh for the density of states, spin-polarised): 84 s on 16 vCPUs (AMD EPYC)."]}}